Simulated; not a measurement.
{"formula": "GdAl", "space_group": "Cmcm", "property": "surface energy and work function", "of": {"face": "(1 0 0)", "termination": "Gd, with 2 Al at 1.67 Å beneath it as cut"}, "method": {"name": "r²SCAN on a slab", "program": "dft", "known_error": "In our r²SCAN tests on four faces of Fe and Ni, work functions were 0.25 to 1.0 eV too low, and Fe's mean surface energy matched measurement; other magnets' are untested."}, "notes": ["The slab was started in the crystal's magnetic order, and no other was tried at the face.", "The surface stress is rough: in our test on one face of a metal, it went from 0.8 to 1.9 N/m with the mesh and the thickness.", "The moments are sizes, for each element's outermost atoms, however deep those lie. Each is within a sphere whose radius is about 0.4 of its atom's shortest bond, so a change in that bond at the face changes the value by that alone.", "The cut breaks 28.5 Gd–Al (3.10 to 3.40 Å) and 9.5 Gd–Gd (3.39 Å) bonds per nm², for the two new faces together.", "The slab is bare and stoichiometric. A learned potential (PET-OMat, with Tb for Gd) chose its cut and starting positions, from which r²SCAN relaxed it. A reconstruction may have been missed, and no other thickness was tried.", "The remaining notes are on the crystal's structure and ground state.", "r²SCAN can choose the wrong magnetic order in a metal."], "structure": {"cell": {"a": 9.095, "b": 7.504, "c": 5.607}, "sites": [["Gd", "8g", 0.1833, 0.3473, 0.25], ["Al", "4a", 0, 0, 0], ["Al", "4c", 0, 0.6945, 0.25]], "relaxed_in": "r²SCAN", "starting_structure": "a calculated one from the Materials Project", "slab": {"atoms": 32, "thickness_A": 18.2, "surface_cell": {"a": 5.61, "b": 7.5, "gamma": 90.0}}}, "values": {"surface_energy_J_per_m2": 1.29, "work_function_eV": 2.75, "tensile_surface_stress_averaged_over_directions_N_per_m": 1.8, "outer_atoms_move_out_from_slab_middle_A": {"Gd": -0.05}, "moment_within_spheres_of_topmost_atoms_μB": {"Gd": 7.36}, "their_moment_within_spheres_in_the_crystal_μB": {"Gd": 7.31}}, "ground_state": {"method": "r²SCAN", "program": "dft", "energy_above_hull_meV_per_atom": 30, "magnetic_order": "antiferromagnetic"}, "notes_on_the_results": {"notes": ["The remaining notes are on the crystal's structure and ground state.", "Another structure of this formula, in space group Cmcm too but with its atoms arranged differently, lies 8 meV per atom below the crystal."]}, "run_times": {"this_property": ["The learned potential PET-OMat, first guess at the structure, which DFT may not use (16 atoms): 16 s on 4 vCPUs (AMD EPYC).", "The learned potential PET-OMat, screening and relaxations of candidate slabs, 4 runs: from 60 s (at most 96 atoms, 1 face) to 4.2 min (at most 96 atoms, 13 faces) on 16 vCPUs (AMD EPYC), summing to 8.4 min.", "r²SCAN relaxation in a fixed cell, 5 runs (32 atoms, spin-polarised, cell with vacuum): from 89 s (20 k-points, 5 steps) to 6.3 min (28 k-points, 5 steps) on 16 vCPUs (Intel Xeon), summing to 17 min.", "r²SCAN single point, 8 runs (spin-polarised): from 41 s (16 atoms, 600 k-points) to 4.5 min (32 atoms, 48 k-points, cell with vacuum) on 16 vCPUs, summing to 17 min.", "Together these used 11 vCPU-hours.", "These runs were for 5 cuts of its faces together."]}}